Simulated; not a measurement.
{"formula": "YBiRu2O7", "space_group": "Imma", "property": "band gap", "method": {"name": "HSE06, without phonons or spin–orbit coupling", "program": "dft", "known_error": "In our one test on a magnet of a 4d or 5d metal HSE06's gap was about 2 eV wider than the measured one, and in 44 magnetic insulators of 3d metals it missed by 0.7 eV on average."}, "notes": ["Whether the gap is direct is judged in the zone of the magnetic cell, which is twice as large as the crystal's primitive cell and folds its bands.", "Spin–orbit coupling, which is left out, may narrow or close this gap.", "In our tests on 266 insulators with bismuth, it took 0.45 eV off the gap in the median, and up to 1.7.", "HSE06 with spin–orbit coupling isn't set up here for magnets.", "The remaining notes are on the crystal's structure and ground state.", "The ground state's band edges weren't searched for again with spin–orbit coupling, so its gap with that may be too wide. The ground state's two gaps alone don't show whether spin–orbit coupling has inverted the bands.", "The magnetic orders were compared without spin–orbit coupling, which is strong on Ru, and can change which is lowest.", "r²SCAN can choose the wrong magnetic order, or give one to a crystal that really has none."], "caution": "Some of these results are doubtful; see the notes after them.", "values": {"band_gap_eV": 1.42, "gap_type": "indirect", "least_direct_gap_eV": 1.56, "band_gap_with_spin_orbit_eV": null}, "structure": {"cell": {"a": 7.214, "b": 7.27, "c": 10.26}, "sites": [["Y", "4a", 0, 0, 0], ["Bi", "4c", 0.25, 0.25, 0.25], ["Ru", "4b", 0, 0, 0.5], ["Ru", "4d", 0.25, 0.25, 0.75], ["O", "4e", 0, 0.25, 0.1168], ["O", "4e", 0, 0.25, 0.4214], ["O", "4e", 0, 0.25, 0.8336], ["O", "16j", 0.2101, 0.0437, 0.6234]], "relaxed_in": "r²SCAN", "starting_structure": "a calculated one from the Materials Project"}, "ground_state": {"method": "r²SCAN", "program": "dft", "energy_above_hull_meV_per_atom": 7, "band_gap_eV": 0.13, "band_gap_with_spin_orbit_eV": 0.05, "magnetic_order": "antiferromagnetic"}, "notes_on_the_results": {"notes": ["HSE06 can hold up moments and open a false gap in a compound of a 4d or 5d metal that is really a metal, as many ruthenates and molybdates are.", "The remaining notes are on the crystal's structure and ground state.", "One compound that might be among its lowest competing phases, Bi₁₅Ru₁₆O₅₅ (from the Materials Project, space group Cm, with 172 atoms in its primitive cell), went uncalculated, so the energy above the hull may be too low.", "In its magnetic order, a distortion shifts atoms by up to 0.09 Å, which is averaged out in the structure that is given."]}, "run_times": {"this_property": ["HSE06 single point with band energies (44 atoms, 18 k-points, bands at 9 k-points, spin-polarised): 3.9 min on 32 vCPUs (AMD EPYC)."]}}